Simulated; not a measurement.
{"formula": "LuCuS2", "space_group": "P3m1", "property": "large polarons", "method": {"name": "r²SCAN, by Fröhlich's model and Feynman's solution of it, from the band masses, the Born charges and the vibrations at Γ", "program": "dft", "known_error": "In our tests on six simple semiconductors and halides, the electrons' coupling lay within 20% of the value that follows from measurements in five (listed by Devreese, arXiv:cond-mat/0004497) and was half of it in CuCl (whose measured phonon we took from memory), and holes, edges of d or f bands and compounds of Pb, Bi or Po weren't tested."}, "notes": ["Masses are in electron masses, at the polar phonons' energy from each band edge, and α is the Fröhlich coupling. The model leaves out short-range forces, which can trap a carrier whatever its α.", "The remaining notes are on the crystal's structure and ground state.", "r²SCAN puts Cu's and Ag's filled d levels too high, so such a compound's gap is typically 0.6 to 1.1 eV too narrow, and can close."], "values": {"electron_frohlich_coupling": 1.08, "electron_polaron_binding_meV": 36, "electron_polaron_mass_m_e": 0.92, "hole_frohlich_coupling": 0.923, "hole_polaron_binding_meV": 31, "hole_polaron_mass_m_e": 0.76, "mean_longitudinal_polar_phonon_meV": 33}, "structure": {"cell": {"a": 3.839, "c": 6.069}, "sites": [["Lu", "1a", 0, 0, 0], ["Cu", "1b", "1/3", "2/3", 0.3935], ["S", "1b", "1/3", "2/3", 0.7696], ["S", "1c", "2/3", "1/3", 0.267]], "relaxed_in": "r²SCAN", "starting_structure": "a calculated one from the Materials Project"}, "ground_state": {"method": "r²SCAN", "program": "dft", "energy_above_hull_meV_per_atom": 0, "magnetic_order": "none"}, "notes_on_the_results": {"notes": ["ε∞ is 7.68 and ε₀ is 13.9, and 1/ε∞ − 1/ε₀, as a mean over directions, is 0.0573. The longitudinal polar modes that screen most lie at about 34 meV.", "Electrons, at L: the conductivity mass is 0.71, and α uses ⟨√m⟩² = 0.87. Summed over the polar modes, α is 1.08, and with a mean phonon of 33 meV the length √(ħ/2mω) is 11.5 Å. The polaron is bound by 36.0 meV, and its mass is 0.92. With the band's anisotropy, the coupling is taken to add to the polaron's mass as α = 1.40 would in a round band. By direction and band, the masses run from about 0.34 to 2.5 or more, so one mass stands for them only roughly.", "Holes, at Γ: the conductivity mass is 0.63, and α uses ⟨√m⟩² = 0.64, over 2 bands. Summed over the polar modes, α is 0.92, and with a mean phonon of 33 meV the length √(ħ/2mω) is 13.5 Å. The polaron is bound by 30.7 meV, and its mass is 0.76. By direction and band, the masses run from about 0.31 to 1.7 or more, so one mass stands for them only roughly."]}, "run_times": {"this_property": ["r²SCAN DFPT Γ-point phonons, permittivity and Born charges with their ground state (4 atoms, 240 k-points, further k-points of its own for the field's response): 53 s on 4 vCPUs (AMD EPYC).", "r²SCAN single point with band energies, 2 runs (4 atoms, 144 k-points): 7 s (bands at 56 k-points) and 9 s (bands at 98 k-points) on 4 vCPUs (AMD EPYC).", "Together these used 4.6 vCPU-minutes."]}}